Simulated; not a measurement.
{"formula": "Ta4Co5Sb5", "space_group": "I-4", "property": "band gap", "method": {"name": "HSE06, without phonons or spin–orbit coupling, but for the values that name the coupling", "program": "dft", "known_error": "In our tests on eight compounds of Cr, Fe, Co or Ni without moments, HSE06's gap was always wider than the measured one, by 0.5 to 2.3 eV, about as much as it lay above plain r²SCAN's."}, "notes": ["HSE06's band edges were sought on its k-mesh, at points where the ground state's bands lie at or near their edges, and where its own levels pointed to a narrower gap. So a place that symmetry doesn't fix is usually taken from those bands, and is only rough.", "The change that spin–orbit coupling makes to the gap is from HSE06 made self-consistent with it.", "Coordinates of k are in the reciprocal axes of the conventional cell."], "structure": {"cell": {"a": 9.262, "c": 5.913}, "sites": [["Ta", "8g", 0.0965, 0.199, 0.2546], ["Co", "2a", 0, 0, 0], ["Co", "8g", 0.1081, 0.7133, 0.4781], ["Sb", "2c", 0, 0.5, 0.25], ["Sb", "8g", 0.0913, 0.2177, 0.7556]], "relaxed_in": "r²SCAN", "starting_structure": "a calculated one from the Open Quantum Materials Database"}, "values": {"band_gap_eV": 1.52, "gap_type": "indirect", "valence_top_at": "zone-boundary point k = (0.5, 0, 0.5)", "conduction_bottom_at": "zone-boundary point k = (1, 0, 0)", "least_direct_gap_eV": 1.87, "least_direct_gap_at": "near k = (0, 0, 0.67)", "band_gap_with_spin_orbit_eV": 1.51, "least_direct_gap_with_spin_orbit_eV": 1.85}, "ground_state": {"method": "r²SCAN", "program": "dft", "energy_above_hull_meV_per_atom": 0, "band_gap_eV": 1.24, "band_gap_with_spin_orbit_eV": 1.21, "magnetic_order": "none"}, "run_times": {"this_property": ["HSE06 single point with band energies, 2 runs (14 atoms): 33 s (3×3×3 k-mesh, bands at 3 k-points) and 63 s (81 k-points, bands at 4 k-points) on 16 vCPUs (AMD EPYC).", "HSE06+SOC single point with band energies (14 atoms, 3×3×3 k-mesh, bands at 3 k-points): 2.6 min on 32 vCPUs (AMD EPYC).", "Together these used 1.8 vCPU-hours."]}}